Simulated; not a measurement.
{"material": "monolayer MoSi₂N₄ on Zn(0001)", "family": "contacts to monolayer semiconductors", "design": {"channel": "MoSi2N4", "contact": "Zn", "face": null}, "system": "monolayer MoSi₂N₄ on Zn(0001)", "channel": "MoSi₂N₄", "contact": "Zn", "contact_structure": "hcp", "contact_face": "(0001)", "method": "One unstrained sheet on a slab of the contact, relaxed in r²SCAN+rVV10 by our DFT code, with 0.1 eV of Gaussian smearing, from a structure that the learned potential PET-MAD had chosen and relaxed. The free sheet's HSE06 band edges, with spin–orbit shifts from r²SCAN in VASP, are placed by the electrostatic potential at the sheet's innermost atoms. The values are the cells' weighted mean.", "check_against_measurements": {"summary": "Against published spectra of 18 monolayers on clean conductors (such as those of Bruix et al.), hole barriers were 0.20 eV off (root mean square, and 0.64 at worst), and the change from one channel to another 0.13 eV off, while three monolayer transistors' electron barriers (Xing et al. and Liu et al.) were 0.16 to 0.63 eV under the calculated ones. The change from one contact to another is much less sure: in those spectra it was 0.23 eV off, no better than predicting no change (0.20), and in devices, mostly of thicker flakes that were calculated as one sheet, it was 0.34 eV off against 0.42, a gain that rests on one laboratory's series, with only 5 of 14 large calculated changes measured at half their size or more. One more measured contact gave no result, as its relaxation didn't settle. A later comparison, with one spectrum each of MoSSe, WSSe, PtTe₂, phosphorene, arsenene and PbI₂ (such as that of Sakano et al.), was worse: their hole barriers were 0.38 eV off (0.73 for phosphorene), and a change of channel 0.41 eV, against 0.73 for predicting none. Beyond those, only the dichalcogenides of Mo and W, PtSe₂, InSe and GaSe were compared. The other properties, the metallic compounds and most of the other contacts weren't.", "properties": {"electron barrier": {"bar": "missed, with an error of 0.23 eV in a change of contact in spectra, against 0.20 for predicting no change, though it met the bar in devices and, over all the spectra, for a change of channel", "least_change_taken_as_resolved": "0.45 eV"}, "hole barrier": {"bar": "missed, with an error of 0.23 eV in a change of contact in spectra, against 0.20 for predicting no change, though it met the bar in devices and, over all the spectra, for a change of channel", "least_change_taken_as_resolved": "0.45 eV"}}, "failed": {"a barrier's change between two contacts, against spectra": "an error in a change of 0.23 eV, against a bar of 0.40 and 0.20 for predicting no change, though it beat that against devices"}}, "limits": "This is an ideal, clean and static contact to an undoped sheet, unlike a metal that is evaporated straight onto one. The free sheet's edges are moved rigidly, which leaves out the contact's screening of the gap and the mixing of their states. Barriers read from transistors can be far lower. Only pure Fe, Co and Ni have spin, and no charge density wave is looked for, though a contact's free top layer can relax into one. The sheet can shift one thin slab's work function by up to about 0.3 eV.", "definitions": "The electron barrier is the sheet's conduction edge less the Fermi level, and the hole barrier the Fermi level less its valence edge. The spacing is between the two facing planes of atoms. The work of separation parts the two without letting either relax.", "free_sheet": {"structure": "MoSi₂N₄ type (α₁)", "lattice_A": [2.889, 2.889], "ionisation_energy_eV": 5.873, "electron_affinity_eV": 3.496}, "values": {"electron_barrier_eV": 0.34, "hole_barrier_eV": 2.037, "work_function_of_slab_underside_eV": 4.187, "vacuum_level_change_on_adding_sheet_eV": -0.353, "rigid_work_of_separation_J_per_m2": 0.362, "spacing_between_outer_planes_A": 3.407}, "cells": [{"contact_thickness": "4 planes", "contact_strains": [-0.0243, -0.0243], "area_A2": 50.61, "weight": 0.5, "values": {"electron_barrier_eV": 0.301, "hole_barrier_eV": 2.076, "work_function_of_slab_underside_eV": 4.154, "vacuum_level_change_on_adding_sheet_eV": -0.361, "rigid_work_of_separation_J_per_m2": 0.365, "spacing_between_outer_planes_A": 3.391}, "largest_force_eV_per_A": 0.034, "structure_from_learned_potential": {"cell_A": [[-1.445, 7.507, 0.0], [-5.779, -5.004, 0.0], [0.0, 0.0, 31.801]], "symbols": ["Mo", "N", "Si", "N", "N", "Si", "N", "Mo", "N", "Si", "N", "N", "Si", "N", "Mo", "N", "Si", "N", "N", "Si", "N", "Mo", "N", "Si", "N", "N", "Si", "N", "Mo", "N", "Si", "N", "N", "Si", "N", "Mo", "N", "Si", "N", "N", "Si", "N", "Mo", "N", "Si", "N", "N", "Si", "N", "Zn", "Zn", "Zn", "Zn", "Zn", "Zn", "Zn", "Zn", "Zn", "Zn", "Zn", "Zn", "Zn", "Zn", "Zn", "Zn", "Zn", "Zn", "Zn", "Zn", "Zn", "Zn", "Zn", "Zn", "Zn", "Zn", "Zn", "Zn", "Zn", "Zn", "Zn", "Zn", "Zn", "Zn", "Zn", "Zn"], "positions_A": [[-9.145, -0.847, 21.301], [-9.147, 0.822, 22.561], [-9.146, 0.822, 24.297], [-7.702, -0.012, 24.801], [-9.147, 0.823, 20.038], [-9.144, 0.822, 18.318], [-7.698, -0.011, 17.807], [-10.591, 1.655, 21.301], [-10.591, 3.324, 22.562], [-10.591, 3.324, 24.297], [-9.146, 2.49, 24.801], [-10.591, 3.326, 20.039], [-10.589, 3.325, 18.318], [-9.146, 2.491, 17.807], [-7.702, 1.656, 21.301], [-7.702, 3.324, 22.561], [-7.702, 3.324, 24.296], [-6.257, 2.49, 24.801], [-7.702, 3.332, 20.034], [-7.7, 3.318, 18.317], [-6.255, 2.489, 17.808], [-9.146, 4.158, 21.302], [-9.147, 5.827, 22.561], [-9.146, 5.826, 24.297], [-7.701, 4.992, 24.801], [-9.141, 5.824, 20.035], [-9.149, 5.83, 18.317], [-7.7, 4.993, 17.777], [-4.812, 1.656, 21.303], [-4.812, 3.325, 22.562], [-4.812, 3.324, 24.297], [-3.367, 2.49, 24.801], [-4.812, 3.325, 20.039], [-4.811, 3.324, 18.318], [-3.366, 2.491, 17.808], [-6.257, 4.158, 21.302], [-6.257, 5.827, 22.561], [-6.257, 5.826, 24.296], [-4.812, 4.993, 24.801], [-6.263, 5.824, 20.035], [-6.25, 5.829, 18.317], [-4.81, 4.99, 17.807], [-7.701, 6.66, 21.302], [-7.703, 8.329, 22.562], [-7.702, 8.328, 24.297], [-6.257, 7.494, 24.801], [-7.701, 8.33, 20.039], [-7.698, 8.328, 18.318], [-6.254, 7.494, 17.808], [-0.974, 4.992, 14.646], [-2.877, 3.328, 14.621], [-0.482, 2.501, 15.162], [-4.817, 1.669, 14.531], [-2.393, 0.834, 14.64], [0.002, 0.019, 14.606], [-4.352, -0.838, 14.627], [-1.928, -1.666, 14.512], [-3.858, -3.32, 14.657], [-5.779, -1.112, 12.082], [-1.926, 2.224, 12.082], [-5.297, -3.614, 12.082], [-3.852, 0.556, 12.082], [-1.445, -0.278, 12.082], [-6.26, 1.39, 12.082], [-3.371, -1.946, 12.082], [-2.408, 4.726, 12.082], [-4.334, 3.058, 12.082], [-0.963, 5.004, 9.551], [-2.889, 3.336, 9.551], [-0.482, 2.502, 9.551], [-4.816, 1.668, 9.551], [-2.408, 0.834, 9.551], [0.0, 0.0, 9.551], [-4.334, -0.834, 9.551], [-1.926, -1.668, 9.551], [-3.852, -3.336, 9.551], [-5.779, -1.112, 7.0], [-1.926, 2.224, 7.0], [-5.297, -3.614, 7.0], [-3.852, 0.556, 7.0], [-1.445, -0.278, 7.0], [-6.26, 1.39, 7.0], [-3.371, -1.946, 7.0], [-2.408, 4.726, 7.0], [-4.334, 3.058, 7.0]]}, "structure_after_dft": {"cell_A": [[-1.445, 7.507, 0.0], [-5.779, -5.004, 0.0], [0.0, 0.0, 31.801]], "symbols": ["Mo", "N", "Si", "N", "N", "Si", "N", "Mo", "N", "Si", "N", "N", "Si", "N", "Mo", "N", "Si", "N", "N", "Si", "N", "Mo", "N", "Si", "N", "N", "Si", "N", "Mo", "N", "Si", "N", "N", "Si", "N", "Mo", "N", "Si", "N", "N", "Si", "N", "Mo", "N", "Si", "N", "N", "Si", "N", "Zn", "Zn", "Zn", "Zn", "Zn", "Zn", "Zn", "Zn", "Zn", "Zn", "Zn", "Zn", "Zn", "Zn", "Zn", "Zn", "Zn", "Zn", "Zn", "Zn", "Zn", "Zn", "Zn", "Zn", "Zn", "Zn", "Zn", "Zn", "Zn", "Zn", "Zn", "Zn", "Zn", "Zn", "Zn", "Zn"], "positions_A": [[-9.145, -0.845, 21.334], [-9.145, 0.823, 22.578], [-9.145, 0.823, 24.313], [-7.7, -0.011, 24.81], [-9.145, 0.823, 20.089], [-9.145, 0.823, 18.354], [-7.7, -0.011, 17.862], [-10.59, 1.657, 21.334], [-10.59, 3.325, 22.579], [-10.59, 3.325, 24.314], [-9.145, 2.491, 24.81], [-10.59, 3.326, 20.09], [-10.59, 3.326, 18.355], [-9.146, 2.492, 17.862], [-7.7, 1.657, 21.334], [-7.7, 3.325, 22.579], [-7.7, 3.325, 24.313], [-6.256, 2.491, 24.81], [-7.701, 3.326, 20.089], [-7.701, 3.325, 18.355], [-6.257, 2.491, 17.862], [-9.145, 4.159, 21.334], [-9.145, 5.827, 22.579], [-9.145, 5.827, 24.313], [-7.7, 4.993, 24.81], [-9.144, 5.827, 20.089], [-9.145, 5.828, 18.355], [-7.7, 4.994, 17.858], [-4.811, 1.657, 21.334], [-4.811, 3.325, 22.579], [-4.811, 3.325, 24.314], [-3.366, 2.491, 24.81], [-4.811, 3.325, 20.09], [-4.812, 3.325, 18.355], [-3.366, 2.492, 17.862], [-6.256, 4.159, 21.334], [-6.256, 5.827, 22.579], [-6.256, 5.827, 24.313], [-4.811, 4.993, 24.81], [-6.256, 5.827, 20.089], [-6.255, 5.827, 18.355], [-4.811, 4.992, 17.861], [-7.7, 6.661, 21.334], [-7.7, 8.329, 22.579], [-7.7, 8.329, 24.314], [-6.256, 7.495, 24.81], [-7.7, 8.33, 20.09], [-7.7, 8.33, 18.355], [-6.255, 7.495, 17.862], [-0.966, 5.003, 14.477], [-2.888, 3.332, 14.465], [-0.48, 2.502, 14.521], [-4.815, 1.667, 14.444], [-2.406, 0.829, 14.488], [0.003, 0.001, 14.471], [-4.336, -0.834, 14.462], [-1.926, -1.669, 14.428], [-3.85, -3.334, 14.478], [-5.779, -1.112, 12.002], [-1.926, 2.224, 12.002], [-5.297, -3.614, 12.002], [-3.852, 0.556, 12.002], [-1.445, -0.278, 12.002], [-6.26, 1.39, 12.002], [-3.371, -1.946, 12.002], [-2.408, 4.726, 12.002], [-4.334, 3.058, 12.002], [-0.963, 5.004, 9.564], [-2.889, 3.336, 9.564], [-0.482, 2.502, 9.564], [-4.816, 1.668, 9.564], [-2.408, 0.834, 9.564], [0.0, 0.0, 9.564], [-4.334, -0.834, 9.564], [-1.926, -1.668, 9.564], [-3.852, -3.336, 9.564], [-5.779, -1.112, 7.115], [-1.926, 2.224, 7.115], [-5.297, -3.614, 7.115], [-3.852, 0.556, 7.115], [-1.445, -0.278, 7.115], [-6.26, 1.39, 7.115], [-3.371, -1.946, 7.115], [-2.408, 4.726, 7.115], [-4.334, 3.058, 7.115]]}}, {"contact_thickness": "5 planes", "contact_strains": [-0.0243, -0.0243], "area_A2": 50.61, "weight": 0.5, "values": {"electron_barrier_eV": 0.379, "hole_barrier_eV": 1.998, "work_function_of_slab_underside_eV": 4.22, "vacuum_level_change_on_adding_sheet_eV": -0.345, "rigid_work_of_separation_J_per_m2": 0.359, "spacing_between_outer_planes_A": 3.423}, "largest_force_eV_per_A": 0.013, "structure_from_learned_potential": {"cell_A": [[-1.445, 7.507, 0.0], [-5.779, -5.004, 0.0], [0.0, 0.0, 34.495]], "symbols": ["Mo", "N", "Si", "N", "N", "Si", "N", "Mo", "N", "Si", "N", "N", "Si", "N", "Mo", "N", "Si", "N", "N", "Si", "N", "Mo", "N", "Si", "N", "N", "Si", "N", "Mo", "N", "Si", "N", "N", "Si", "N", "Mo", "N", "Si", "N", "N", "Si", "N", "Mo", "N", "Si", "N", "N", "Si", "N", "Zn", "Zn", "Zn", "Zn", "Zn", "Zn", "Zn", "Zn", "Zn", "Zn", "Zn", "Zn", "Zn", "Zn", "Zn", "Zn", "Zn", "Zn", "Zn", "Zn", "Zn", "Zn", "Zn", "Zn", "Zn", "Zn", "Zn", "Zn", "Zn", "Zn", "Zn", "Zn", "Zn", "Zn", "Zn", "Zn", "Zn", "Zn", "Zn", "Zn", "Zn", "Zn", "Zn", "Zn", "Zn"], "positions_A": [[-5.275, -2.505, 23.994], [-5.275, -0.836, 25.255], [-5.275, -0.836, 26.99], [-3.829, -1.669, 27.494], [-5.276, -0.834, 22.732], [-5.273, -0.835, 21.012], [-3.83, -1.67, 20.5], [-6.719, -0.002, 23.996], [-6.719, 1.668, 25.255], [-6.719, 1.666, 26.99], [-5.274, 0.833, 27.495], [-6.72, 1.667, 22.732], [-6.719, 1.666, 21.012], [-5.274, 0.834, 20.501], [-3.83, -0.002, 23.995], [-3.83, 1.667, 25.254], [-3.83, 1.666, 26.99], [-2.385, 0.833, 27.494], [-3.825, 1.665, 22.729], [-3.832, 1.67, 21.011], [-2.384, 0.832, 20.473], [-5.274, 2.5, 23.994], [-5.275, 4.169, 25.254], [-5.275, 4.168, 26.99], [-3.83, 3.335, 27.495], [-5.275, 4.169, 22.731], [-5.273, 4.169, 21.012], [-3.827, 3.336, 20.501], [-0.94, -0.002, 23.995], [-0.941, 1.667, 25.254], [-0.941, 1.666, 26.99], [0.504, 0.833, 27.495], [-0.946, 1.664, 22.728], [-0.934, 1.668, 21.01], [0.506, 0.831, 20.5], [-2.385, 2.5, 23.995], [-2.386, 4.169, 25.255], [-2.385, 4.169, 26.99], [-0.94, 3.335, 27.495], [-2.384, 4.17, 22.732], [-2.383, 4.168, 21.012], [-0.938, 3.334, 20.5], [-3.83, 5.003, 23.994], [-3.831, 6.671, 25.254], [-3.83, 6.671, 26.99], [-2.385, 5.837, 27.495], [-3.831, 6.678, 22.728], [-3.829, 6.666, 21.01], [-2.384, 5.836, 20.501], [-0.962, 5.007, 17.241], [-2.899, 3.326, 17.353], [-0.494, 2.504, 17.361], [-4.805, 1.66, 17.359], [-2.403, 0.835, 17.832], [-0.002, 0.018, 17.357], [-4.316, -0.834, 17.35], [-3.364, 5.856, 17.325], [-5.296, 4.174, 17.212], [-5.779, -1.112, 14.771], [-1.926, 2.224, 14.771], [-5.297, -3.614, 14.771], [-3.852, 0.556, 14.771], [-1.445, -0.278, 14.771], [-6.26, 1.39, 14.771], [-3.371, -1.946, 14.771], [-2.408, 4.726, 14.771], [-4.334, 3.058, 14.771], [-0.963, 5.004, 12.175], [-2.889, 3.336, 12.175], [-0.482, 2.502, 12.175], [-4.816, 1.668, 12.175], [-2.408, 0.834, 12.175], [0.0, 0.0, 12.175], [-4.334, -0.834, 12.175], [-3.371, 5.838, 12.175], [-5.297, 4.17, 12.175], [-5.779, -1.112, 9.574], [-1.926, 2.224, 9.574], [-5.297, -3.614, 9.574], [-3.852, 0.556, 9.574], [-1.445, -0.278, 9.574], [-6.26, 1.39, 9.574], [-3.371, -1.946, 9.574], [-2.408, 4.726, 9.574], [-4.334, 3.058, 9.574], [-0.963, 5.004, 7.0], [-2.889, 3.336, 7.0], [-0.482, 2.502, 7.0], [-4.816, 1.668, 7.0], [-2.408, 0.834, 7.0], [0.0, 0.0, 7.0], [-4.334, -0.834, 7.0], [-3.371, 5.838, 7.0], [-5.297, 4.17, 7.0]]}, "structure_after_dft": {"cell_A": [[-1.445, 7.507, 0.0], [-5.779, -5.004, 0.0], [0.0, 0.0, 34.495]], "symbols": ["Mo", "N", "Si", "N", "N", "Si", "N", "Mo", "N", "Si", "N", "N", "Si", "N", "Mo", "N", "Si", "N", "N", "Si", "N", "Mo", "N", "Si", "N", "N", "Si", "N", "Mo", "N", "Si", "N", "N", "Si", "N", "Mo", "N", "Si", "N", "N", "Si", "N", "Mo", "N", "Si", "N", "N", "Si", "N", "Zn", "Zn", "Zn", "Zn", "Zn", "Zn", "Zn", "Zn", "Zn", "Zn", "Zn", "Zn", "Zn", "Zn", "Zn", "Zn", "Zn", "Zn", "Zn", "Zn", "Zn", "Zn", "Zn", "Zn", "Zn", "Zn", "Zn", "Zn", "Zn", "Zn", "Zn", "Zn", "Zn", "Zn", "Zn", "Zn", "Zn", "Zn", "Zn", "Zn", "Zn", "Zn", "Zn", "Zn", "Zn"], "positions_A": [[-5.274, -2.504, 23.99], [-5.274, -0.836, 25.235], [-5.274, -0.836, 26.969], [-3.83, -1.67, 27.466], [-5.274, -0.835, 22.746], [-5.275, -0.836, 21.012], [-3.83, -1.669, 20.518], [-6.719, -0.002, 23.99], [-6.719, 1.666, 25.235], [-6.719, 1.666, 26.969], [-5.274, 0.832, 27.466], [-6.719, 1.666, 22.746], [-6.719, 1.666, 21.012], [-5.274, 0.833, 20.519], [-3.83, -0.002, 23.99], [-3.83, 1.666, 25.235], [-3.83, 1.666, 26.969], [-2.385, 0.832, 27.466], [-3.829, 1.666, 22.745], [-3.83, 1.667, 21.012], [-2.385, 0.832, 20.516], [-5.274, 2.501, 23.99], [-5.274, 4.169, 25.234], [-5.274, 4.169, 26.969], [-3.83, 3.335, 27.466], [-5.274, 4.169, 22.745], [-5.275, 4.169, 21.011], [-3.829, 3.335, 20.518], [-0.941, -0.002, 23.99], [-0.94, 1.666, 25.235], [-0.94, 1.666, 26.969], [0.504, 0.832, 27.466], [-0.941, 1.666, 22.745], [-0.94, 1.666, 21.011], [0.504, 0.832, 20.518], [-2.385, 2.501, 23.99], [-2.385, 4.169, 25.235], [-2.385, 4.169, 26.969], [-0.94, 3.335, 27.466], [-2.385, 4.169, 22.746], [-2.385, 4.169, 21.012], [-0.94, 3.334, 20.519], [-3.83, 5.003, 23.99], [-3.83, 6.671, 25.235], [-3.83, 6.671, 26.969], [-2.385, 5.837, 27.466], [-3.83, 6.672, 22.745], [-3.83, 6.671, 21.012], [-2.386, 5.837, 20.519], [-0.963, 5.003, 17.07], [-2.893, 3.334, 17.097], [-0.483, 2.503, 17.091], [-4.816, 1.664, 17.093], [-2.408, 0.834, 17.153], [0.001, 0.002, 17.095], [-4.332, -0.838, 17.099], [-3.368, 5.837, 17.098], [-5.297, 4.169, 17.056], [-5.779, -1.112, 14.622], [-1.926, 2.224, 14.622], [-5.297, -3.614, 14.622], [-3.852, 0.556, 14.622], [-1.445, -0.278, 14.622], [-6.26, 1.39, 14.622], [-3.371, -1.946, 14.622], [-2.408, 4.726, 14.622], [-4.334, 3.058, 14.622], [-0.963, 5.004, 12.163], [-2.889, 3.336, 12.163], [-0.482, 2.502, 12.163], [-4.816, 1.668, 12.163], [-2.408, 0.834, 12.163], [0.0, 0.0, 12.163], [-4.334, -0.834, 12.163], [-3.371, 5.838, 12.163], [-5.297, 4.17, 12.163], [-5.779, -1.112, 9.706], [-1.926, 2.224, 9.706], [-5.297, -3.614, 9.706], [-3.852, 0.556, 9.706], [-1.445, -0.278, 9.706], [-6.26, 1.39, 9.706], [-3.371, -1.946, 9.706], [-2.408, 4.726, 9.706], [-4.334, 3.058, 9.706], [-0.963, 5.004, 7.247], [-2.889, 3.336, 7.247], [-0.482, 2.502, 7.247], [-4.816, 1.668, 7.247], [-2.408, 0.834, 7.247], [0.0, 0.0, 7.247], [-4.334, -0.834, 7.247], [-3.371, 5.838, 7.247], [-5.297, 4.17, 7.247]]}}], "run_times": ["starting structure from the learned potential PET-MAD, 2 runs (85 to 94 atoms): 95 to 141 s each on 16 vCPUs (AMD EPYC, Intel Xeon).", "r²SCAN+rVV10 relaxation in our DFT code, 2 runs (85 to 94 atoms): 657 to 1,362 s each on 16 vCPUs (AMD EPYC).", "r²SCAN+rVV10 single point in our DFT code, 2 runs (85 to 94 atoms): 107 to 135 s each on 60 vCPUs (AMD EPYC).", "r²SCAN+rVV10 single points on the whole and its two parts in our DFT code, 2 runs (85 to 94 atoms): 208 to 220 s each on 16 vCPUs (AMD EPYC)."]}